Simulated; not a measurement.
{"material": "amorphous SiO₂/largely crystalline HfO₂ with an oxide layer of 50% Ge and 50% Li, at 3.6×10¹⁴ cations/cm²", "family": "thinner and thicker dipole layers between amorphous silica and largely crystalline hafnia", "design": {"dopant": "Li", "codopant": "Ge", "share": 50, "cations": 4}, "added_cations_1e14_per_cm2": {"Ge": 1.81, "Li": 1.81}, "method": "Learned potentials made this structure. NEP89 quenched the two films, and PET-MAD relaxed them, and then, with every mass set to 25 u, melted the middle of the stack at 5000 K, held it at 3200 K for 4.5 ps, cooled it to 1400 K in 9 ps and then to 100 K, and relaxed it. r²SCAN at 500 eV (PAW, Γ point, dipole correction) then relaxed it for up to 12 steps, towards 0.12 eV/Å. Atoms tagged 0 stayed where the potentials put them, and those tagged 2 moved as one body. The undoped stacks' and crystalline oxides' values were calculated beforehand in the DFT code, with the same PAW files. A threshold shift is the vacuum step of a blank, which is the same stack with a layer of HfO₂, less this stack's. The blank's layer has as many cations as this one. What HSE06 adds to the blank is taken from a blank with eight. No cell was tested for whether bonds still join the silica to the hafnia.", "check_against_measurements": "At this dose the method failed its check. With La, Al and Y, mean shifts from the blank were 0.165 V off, where predicting no shift gives 0.166, though the three came out in the measured order. From the stack with no layer, which wasn't the check's zero, they were 0.05 V off. The measured values were interpolated or scaled from other doses, and the other elements and quantities are unchecked at this one. No measured shift was compared for Ge. No measured shift was compared for Li.", "limits": "There is no silicon channel, gate metal or fixed charge, and the layer was put at the interface by hand. The potentials have no explicit long-range electrostatics. PET-MAD's energies favour large dipoles more than r²SCAN's do, so it probably exaggerates differences between layers. The slab's free faces can set its gap. The melt's height is fixed by an assumed volume for each oxide, which the added thickness mostly repeats.", "note": "This is one small glass. Its step scatters from glass to glass by 0.6 to 1.2 V, depending on the layer, so only the mean of many is a prediction. A state's shares are as the DFT code divides it among the atoms, and another division would give other shares.", "zero_of_the_shifts": "The blank only adds HfO₂ to HfO₂, which should shift nothing, yet its vacuum step lies 0.21 ± 0.05 V from that of the stack with no layer, for an unknown cause. So the zero of these shifts is unsure by about that much, and those from the blank were mostly more negative than the measured ones.", "threshold_shift_of_all_cells_V": {"mean": -0.476, "standard_error": 0.076, "cells": 126, "mean_from_the_stack_with_no_layer": -0.257}, "r2SCAN": {"vacuum_step_hafnia_less_silica_eV": 1.038, "slab_gap_eV": 3.207, "highest_filled_state_shares": {"Si": 0.0, "O": 0.96, "Hf": 0.04, "Li": 0.0, "Ge": 0.0}, "lowest_empty_state_shares": {"Si": 0.24, "O": 0.66, "Hf": 0.02, "Li": 0.02, "Ge": 0.06}, "threshold_shift_V": -1.969, "largest_force_left_eV_per_angstrom": 0.769, "dopants": {"Ge": {"effective_coordination_number": 5.02, "oxygen_bond_angstrom": 1.849, "share_of_its_oxygens_on_Si": 0.56, "share_of_its_oxygens_on_Hf": 0.56}, "Li": {"effective_coordination_number": 3.39, "oxygen_bond_angstrom": 2.064, "share_of_its_oxygens_on_Si": 0.57, "share_of_its_oxygens_on_Hf": 0.43}}, "Si_O_Si_bridges": 42, "oxygens_on_one_Si": 12, "O_O_bonds": 0}, "structure_from_the_learned_potentials": {"cell_angstrom": [10.5, 10.5, 27.0], "elements": "Si O Si O O Si Si O Si O O O O Si O Si O O O O Si O Si O O Si Si Si O O O O Si O O Si O O O Si O O O Si O Si O O O O O O O Si Si O O O O O O O Si Si Si O Si O O Si O O O Hf O O O Hf Hf O Hf O O O O O O O O O O Hf O O O Hf O O O Hf O O O O O Hf O O O Hf O Hf O Hf Hf O Hf O O O O O Hf Hf O Hf Hf O O O Hf O Hf Hf O O Hf O O O Hf O Hf Hf O O O Li O Li Ge O Ge", "tags": "000011000110111111111010000111101010110101001101010011001110000000001100122111212212122122211111112122112221221221221211122211112212211221222111111111111", "positions_angstrom": [[4.75, 7.036, 8.544], [2.42, 5.132, 5.798], [0.911, 1.338, 6.063], [9.968, 1.146, 5.294], [8.262, 1.098, 11.958], [7.448, 5.782, 9.235], [4.015, 5.354, 6.176], [6.361, 6.863, 8.754], [9.177, 10.267, 5.727], [10.183, 8.104, 9.63], [5.875, 0.515, 12.621], [8.077, 5.046, 7.897], [9.183, 9.051, 16.745], [3.478, 1.056, 10.313], [6.721, 4.639, 10.127], [9.428, 7.594, 10.974], [3.054, 4.309, 9.991], [1.18, 10.037, 15.833], [4.219, 1.119, 8.841], [2.114, 8.654, 9.508], [1.56, 4.606, 9.367], [4.184, 5.686, 7.785], [3.262, 8.537, 10.666], [8.884, 2.545, 8.009], [4.571, 6.675, 5.388], [6.017, 2.934, 6.151], [1.333, 4.062, 6.392], [6.693, 1.442, 11.613], [10.134, 3.29, 12.749], [5.192, 6.966, 15.094], [3.765, 10.068, 10.839], [9.097, 10.41, 7.367], [2.702, 8.686, 13.633], [2.568, 8.235, 5.407], [6.886, 5.596, 12.756], [8.727, 3.839, 7.036], [4.119, 8.234, 17.051], [6.62, 1.159, 9.95], [7.56, 3.459, 5.946], [3.788, 7.137, 15.911], [10.188, 4.301, 6.398], [4.441, 4.439, 14.644], [1.618, 2.688, 5.557], [0.97, 7.788, 8.76], [1.292, 6.167, 9.003], [9.429, 0.185, 11.298], [4.386, 8.223, 7.484], [1.505, 1.54, 14.23], [6.209, 0.022, 7.403], [9.615, 0.646, 9.757], [0.701, 8.116, 7.225], [10.209, 9.089, 5.207], [0.499, 3.836, 10.302], [3.61, 3.664, 11.388], [6.171, 10.5, 5.773], [0.667, 1.459, 7.663], [8.341, 6.613, 10.271], [6.741, 3.002, 12.099], [4.234, 7.411, 10.007], [5.818, 1.536, 5.312], [7.659, 10.104, 5.197], [1.819, 3.884, 7.913], [4.148, 8.184, 5.861], [5.887, 1.155, 8.512], [1.2, 8.951, 5.921], [4.926, 4.071, 5.758], [9.696, 1.158, 8.253], [5.078, 9.391, 5.272], [4.334, 2.224, 11.116], [6.341, 4.541, 11.711], [1.77, 10.483, 5.933], [5.759, 2.565, 7.722], [2.982, 5.87, 16.569], [4.391, 2.512, 21.379], [0.39, 9.516, 19.79], [8.652, 7.038, 14.673], [3.056, 8.018, 12.17], [1.246, 6.004, 17.567], [7.056, 7.762, 20.276], [1.171, 9.188, 13.319], [4.393, 6.011, 21.378], [3.247, 0.763, 21.8], [9.946, 6.107, 16.906], [5.69, 7.761, 21.748], [2.12, 2.72, 16.377], [0.392, 6.014, 19.79], [5.641, 9.515, 19.792], [9.609, 2.327, 16.04], [0.438, 4.262, 21.745], [8.166, 2.512, 19.987], [8.169, 6.013, 19.985], [8.855, 2.42, 14.178], [9.33, 0.19, 14.395], [3.658, 9.871, 14.214], [6.723, 9.65, 15.727], [2.65, 3.665, 14.65], [0.243, 0.813, 12.042], [1.459, 7.901, 18.15], [8.497, 4.263, 21.798], [8.236, 7.014, 16.677], [5.638, 2.514, 19.792], [3.249, 7.763, 21.8], [2.366, 3.45, 12.431], [4.584, 0.377, 16.632], [0.387, 2.511, 19.788], [9.642, 2.511, 21.375], [3.246, 4.263, 21.803], [7.01, 7.916, 18.078], [5.688, 4.261, 21.748], [9.645, 9.512, 21.378], [7.05, 5.468, 16.482], [9.642, 6.011, 21.375], [0.44, 0.764, 21.747], [6.199, 5.333, 14.718], [1.806, 4.263, 20.274], [2.919, 9.513, 19.988], [8.24, 0.465, 16.547], [5.641, 6.012, 19.791], [6.986, 0.513, 18.055], [9.716, 0.757, 17.966], [1.272, 4.163, 18.235], [8.499, 0.764, 21.803], [4.393, 9.513, 21.377], [7.056, 0.763, 20.277], [2.666, 7.562, 14.776], [2.792, 0.845, 15.975], [9.795, 5.573, 13.804], [1.762, 0.759, 18.012], [2.916, 2.513, 19.99], [2.92, 6.012, 19.988], [5.659, 9.385, 17.608], [5.689, 0.764, 21.75], [1.805, 0.762, 20.273], [0.375, 9.579, 17.68], [7.16, 1.64, 15.009], [8.168, 9.513, 19.994], [1.807, 7.762, 20.274], [4.001, 1.932, 14.674], [8.498, 7.76, 21.802], [0.44, 7.764, 21.746], [7.055, 4.262, 20.274], [1.003, 4.921, 14.577], [5.442, 0.524, 14.609], [0.478, 2.378, 17.627], [4.721, 4.682, 11.856], [8.34, 4.29, 14.394], [10.085, 6.706, 12.139], [3.846, 3.257, 8.44], [9.037, 9.116, 11.569], [8.386, 8.896, 14.303], [0.85, 2.583, 11.636], [1.987, 1.655, 10.404], [0.562, 0.084, 14.152]]}, "structure_after_r2SCAN": {"cell_angstrom": [10.5, 10.5, 27.0], "elements": "Si O Si O O Si Si O Si O O O O Si O Si O O O O Si O Si O O Si Si Si O O O O Si O O Si O O O Si O O O Si O Si O O O O O O O Si Si O O O O O O O Si Si Si O Si O O Si O O O Hf O O O Hf Hf O Hf O O O O O O O O O O Hf O O O Hf O O O Hf O O O O O Hf O O O Hf O Hf O Hf Hf O Hf O O O O O Hf Hf O Hf Hf O O O Hf O Hf Hf O O Hf O O O Hf O Hf Hf O O O Li O Li Ge O Ge", "tags": "000011000110111111111010000111101010110101001101010011001110000000001100122111212212122122211111112122112221221221221211122211112212211221222111111111111", "positions_angstrom": [[4.75, 7.036, 8.544], [2.42, 5.132, 5.798], [0.911, 1.338, 6.063], [9.968, 1.146, 5.294], [8.253, 1.206, 11.861], [7.464, 5.783, 9.203], [4.015, 5.354, 6.176], [6.361, 6.863, 8.754], [9.177, 10.267, 5.727], [10.266, 8.203, 9.717], [5.878, 0.554, 12.449], [8.077, 5.046, 7.897], [9.203, 9.238, 16.457], [3.6, 1.06, 10.411], [6.787, 4.585, 10.036], [9.387, 7.63, 10.971], [3.126, 4.295, 9.918], [1.083, 10.356, 15.435], [4.234, 1.138, 8.88], [2.183, 8.644, 9.421], [1.571, 4.57, 9.412], [4.184, 5.686, 7.785], [3.285, 8.532, 10.628], [8.884, 2.545, 8.009], [4.571, 6.675, 5.388], [6.017, 2.934, 6.151], [1.333, 4.062, 6.392], [6.691, 1.558, 11.53], [10.254, 3.216, 12.735], [5.365, 7.278, 14.757], [3.885, 10.029, 10.795], [9.097, 10.41, 7.367], [2.654, 8.767, 13.542], [2.568, 8.235, 5.407], [7.062, 5.767, 12.481], [8.727, 3.839, 7.036], [4.212, 8.266, 16.893], [6.669, 1.223, 9.896], [7.56, 3.459, 5.946], [4.046, 7.258, 15.671], [10.188, 4.301, 6.398], [4.978, 4.588, 14.378], [1.618, 2.688, 5.557], [0.97, 7.788, 8.76], [1.253, 6.15, 9.024], [9.285, 0.138, 11.211], [4.386, 8.223, 7.484], [1.589, 1.519, 13.516], [6.209, 0.022, 7.403], [9.522, 0.593, 9.698], [0.701, 8.116, 7.225], [10.209, 9.089, 5.207], [0.665, 3.726, 10.408], [3.722, 3.771, 11.34], [6.171, 10.5, 5.773], [0.667, 1.459, 7.663], [8.462, 6.59, 10.138], [6.827, 3.099, 12.11], [4.249, 7.385, 10.009], [5.818, 1.536, 5.312], [7.659, 10.104, 5.197], [1.819, 3.884, 7.913], [4.148, 8.184, 5.861], [5.887, 1.155, 8.512], [1.2, 8.951, 5.921], [4.926, 4.071, 5.758], [9.696, 1.158, 8.253], [5.078, 9.391, 5.272], [4.462, 2.304, 11.111], [6.428, 4.628, 11.62], [1.77, 10.483, 5.933], [5.759, 2.565, 7.722], [3.422, 5.786, 16.141], [4.377, 2.739, 20.95], [0.376, 9.743, 19.362], [8.244, 7.269, 14.496], [3.052, 8.028, 12.128], [1.429, 6.143, 16.75], [7.042, 7.989, 19.848], [1.061, 9.033, 13.244], [4.379, 6.238, 20.949], [3.233, 0.99, 21.372], [10.068, 6.449, 16.089], [5.676, 7.988, 21.32], [2.037, 2.914, 15.879], [0.378, 6.241, 19.362], [5.627, 9.742, 19.364], [9.575, 2.519, 15.71], [0.424, 4.489, 21.317], [8.152, 2.739, 19.559], [8.155, 6.24, 19.557], [8.734, 2.632, 13.89], [9.253, 0.381, 14.148], [3.543, 10.062, 13.975], [6.699, 9.86, 15.413], [3.117, 4.114, 14.592], [0.174, 0.548, 11.893], [1.428, 7.996, 17.595], [8.483, 4.489, 21.37], [8.26, 7.276, 16.511], [5.624, 2.74, 19.363], [3.235, 7.99, 21.371], [2.56, 3.71, 12.467], [4.465, 0.515, 16.306], [0.373, 2.738, 19.359], [9.628, 2.738, 20.947], [3.232, 4.49, 21.375], [6.978, 8.188, 17.731], [5.674, 4.488, 21.32], [9.631, 9.738, 20.95], [7.197, 5.655, 16.397], [9.628, 6.238, 20.947], [0.426, 0.99, 21.319], [6.567, 5.712, 14.515], [1.792, 4.49, 19.846], [2.905, 9.74, 19.56], [8.284, 0.672, 16.241], [5.627, 6.239, 19.362], [6.951, 0.755, 17.676], [9.743, 0.953, 17.618], [1.236, 4.466, 17.711], [8.485, 0.991, 21.374], [4.379, 9.74, 20.949], [7.042, 0.989, 19.849], [2.736, 7.691, 14.751], [2.735, 1.055, 15.517], [9.898, 5.932, 14.024], [1.772, 0.978, 17.586], [2.902, 2.74, 19.561], [2.906, 6.238, 19.56], [5.623, 9.639, 17.291], [5.675, 0.991, 21.321], [1.791, 0.989, 19.845], [0.428, 9.763, 17.299], [7.083, 1.864, 14.808], [8.153, 9.74, 19.566], [1.793, 7.989, 19.846], [4.038, 2.216, 14.407], [8.484, 7.987, 21.374], [0.426, 7.991, 21.318], [7.041, 4.489, 19.846], [1.269, 5.286, 14.616], [5.457, 0.734, 14.415], [0.47, 2.596, 17.235], [4.828, 4.826, 11.699], [8.509, 4.579, 14.236], [10.04, 6.858, 12.212], [3.824, 3.212, 8.435], [8.761, 9.108, 11.481], [8.003, 9.1, 14.001], [1.125, 2.463, 11.948], [2.112, 1.585, 10.651], [0.448, 0.138, 13.702]]}, "run_times": ["melt and quench of 2 cells with the learned potential PET-MAD, 64 runs (153 atoms): 1,897 to 5,195 s each on 4 vCPUs (AMD EPYC, Intel Xeon).", "r²SCAN relaxation, 127 runs (153 atoms): 91 to 842 s each on 16 vCPUs (AMD EPYC, Intel Xeon).", "HSE06 single point, 4 runs (153 atoms): 380 to 517 s each on 16 vCPUs (AMD EPYC)."]}